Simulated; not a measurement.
{"material": "Ru(0001) on N-ended MoN(11−20) (δ-MoN structure)", "family": "metal films on conducting carbides and nitrides", "design": {"metal": "Ru(0001)", "substrate": "MoN(11-20):N"}, "interface": "Ru(0001) on N-ended MoN(11−20) (δ-MoN structure)", "metal_structure": "hcp", "model": "A clean film on a clean face, at 0 K. It is strained to a common cell with at least six of its atoms to a layer, and never to a smaller one or a multiple of that, even where the two lattices match, so it usually meets the face at many different sites. The work of adhesion is the work to part them, or twice the metal's surface energy if that is less. The contact angle follows from it by the Young–Dupré equation.", "method": "r²SCAN+rVV10 with PAW at 450 eV, in the DFT code. The learned potential PET-MAD searched for the face's reconstruction and the film's placing, and DFT relaxed the lowest that it found, with the ceramic's lower half held and the film's outer layers rigid. There is no dipole correction. Each material's crystal and surface energy, and an insulator's band edges, were calculated once beforehand, and aren't among this design's timed runs.", "check_against_measurements": {"summary": "The work of adhesion was compared with published wetting, mostly read at second hand (Samsonov 1980, Xiao 1996, Nicholas 1998, Frage 2002, and others). Nearly all is of liquid drops, whose works were divided by 0.78, the median ratio of the liquids' measured tensions to the calculated surface energies. Only six pairs on these crystals were scored, too few for a verdict. Changes between Ag, Cu, Co and Ni on TiN were 0.89 J/m² off, against 1.68 for predicting none. The one change of substrate was 2.7 J/m² off, against a single doubtful angle for Co on ZrN, so the least change is supported only for a change of metal. On TiN and TiC, Ag, Cu, Co and Sn came out 0.5 to 1.2 J/m² too high. Pairs that reacted in the laboratory or were disputed were left out, though some are allowed here, such as Co on TiC. The angle was not scored, and the height is unchecked. Those six are all on the rock salt structure. Two that were found later, Cu on Mo₂C and Ag on Ti₂SnC, were missed by 0.1 and 0.2 J/m². The second was calculated to wet fully, so its value is just twice silver's surface energy. The other structures are unchecked, as are films of Sb, Bi and compounds.", "properties": {"work of adhesion": {"bar": "missed, with an error in a change of 1.30 J/m² where at most 0.45 was allowed, on 4 independent changes where 8 were needed", "least_change_taken_as_resolved": "1.5 J/m²"}}}, "known_limit": "The work to part is the strained film's, while the metal's surface energy is the unstrained one. The contact angle, the cap on the work of adhesion and any interface energy therefore mix the two, and may be biased where the strain changes the film's area by over 5%, as it does in this cell. The size of that bias wasn't calculated.", "warnings": ["This face's ending names its highest atoms, or an ionic crystal's highest cation, which needn't make up its whole outer plane."], "work_of_adhesion_J_per_m2": 3.29, "work_to_part_J_per_m2": 3.29, "work_to_part_before_sides_relax_J_per_m2": 4.46, "work_to_part_by_PET_MAD_J_per_m2": 2.72, "given_back_as_sides_relax_J_per_m2": {"film": 0.26, "ceramic": 0.9}, "contact_angle_degrees": 89, "metal_surface_energy_J_per_m2": 3.24, "ceramic_surface_energy_mean_of_both_faces_J_per_m2": 2.89, "first_layer_above_highest_ceramic_atom_angstrom": 0.86, "first_layer_to_nearest_ceramic_atom": {"Ru–Mo": {"least_angstrom": 2.71, "mean_angstrom": 2.75, "film_atoms": 8, "film_atoms_near_the_least": 8, "near_means_within_angstrom": 0.35}, "Ru–N": {"least_angstrom": 1.98, "mean_angstrom": 2.03, "film_atoms": 8, "film_atoms_near_the_least": 8, "near_means_within_angstrom": 0.35}}, "in_the_top_angstrom_of_a_cell_of_the_bare_face": "2 N", "area_angstrom2": 55.8, "film_principal_strains": [0.0616, 0.0443], "angle_as_laid_between_film_shortest_in_plane_bond_and_face_shortest_repeat_degrees": 0.0, "k_mesh": [5, 3, 1], "crystals": ["MoN is indexed in P63mc, with a = 5.723 Å, c = 5.630 Å, as DFT relaxed it. It started from the Crystallography Open Database's entry 1532798, which PET-MAD relaxed first."], "structure_relaxed_by_PET_MAD": {"cell_angstrom": [[0.0, -5.63, 0.0], [9.913, 0.0, 0.0], [0.0, 0.0, 26.427]], "elements": ["Mo", "Mo", "N", "N", "N", "N", "Mo", "Mo", "Mo", "N", "N", "N", "Mo", "Mo", "N", "Mo", "Mo", "Mo", "N", "N", "N", "N", "Mo", "Mo", "N", "N", "N", "Mo", "Mo", "Mo", "Mo", "N", "Mo", "Mo", "N", "N", "N", "N", "Mo", "Mo", "N", "N", "Mo", "N", "Mo", "Mo", "Mo", "N", "Ru", "Ru", "Ru", "Ru", "Ru", "Ru", "Ru", "Ru", "Ru", "Ru", "Ru", "Ru", "Ru", "Ru", "Ru", "Ru", "Ru", "Ru", "Ru", "Ru", "Ru", "Ru", "Ru", "Ru", "Ru", "Ru", "Ru", "Ru", "Ru", "Ru", "Ru", "Ru"], "positions_angstrom": [[2.39, -2.868, 12.448], [7.451, -0.082, 12.46], [5.897, -1.392, 12.512], [4.011, -4.113, 12.52], [8.118, -4.295, 13.728], [3.128, -1.494, 13.754], [2.509, 0.006, 12.473], [7.409, -2.843, 12.46], [5.054, -2.811, 11.148], [3.303, -1.495, 11.095], [6.614, -4.318, 11.145], [0.887, -4.259, 12.475], [0.018, -0.016, 11.17], [9.899, -2.799, 11.175], [8.982, -1.408, 12.417], [4.832, -5.615, 11.175], [7.342, -2.805, 9.734], [2.57, -5.618, 9.739], [0.786, -1.379, 9.758], [9.138, -4.198, 9.774], [4.114, -4.177, 9.721], [5.798, -1.347, 9.726], [7.503, -5.621, 9.601], [2.41, -2.806, 9.601], [8.261, -1.539, 8.288], [1.652, -4.354, 8.288], [6.608, -4.176, 8.288], [0.136, -2.806, 8.288], [4.957, -0.02, 8.288], [4.957, -2.835, 8.288], [9.777, -5.621, 8.288], [3.305, -1.361, 8.288], [2.448, -2.816, 6.882], [7.464, -0.001, 6.88], [5.84, -1.372, 6.889], [4.072, -4.188, 6.888], [9.051, -4.133, 6.86], [0.861, -1.318, 6.861], [2.514, -5.617, 6.649], [7.398, -2.8, 6.65], [3.426, -1.473, 5.532], [1.543, -4.289, 5.5], [5.072, -2.859, 5.676], [6.487, -4.289, 5.532], [9.75, -0.094, 5.665], [0.164, -2.909, 5.664], [4.842, -0.044, 5.676], [8.369, -1.473, 5.5], [6.336, -4.327, 14.671], [6.34, -1.486, 14.572], [4.106, -3.113, 14.578], [1.355, -4.291, 14.585], [4.12, -0.02, 14.699], [1.349, -1.497, 14.658], [9.048, -2.779, 14.684], [9.06, -0.229, 14.648], [7.285, -2.88, 16.696], [7.306, -0.126, 16.697], [4.812, -1.544, 16.7], [2.355, -2.936, 16.679], [4.828, -4.294, 16.778], [2.324, -0.067, 16.694], [9.791, -1.49, 16.789], [9.757, -4.33, 16.713], [6.46, -4.318, 18.799], [6.46, -1.503, 18.799], [3.982, -2.911, 18.799], [1.503, -4.318, 18.799], [3.982, -0.096, 18.799], [1.503, -1.503, 18.799], [8.938, -2.911, 18.799], [8.938, -0.096, 18.799], [7.286, -2.911, 20.927], [7.286, -0.096, 20.927], [4.808, -1.503, 20.927], [2.329, -2.911, 20.927], [4.808, -4.318, 20.927], [2.329, -0.096, 20.927], [9.764, -1.503, 20.927], [9.764, -4.318, 20.927]]}, "structure_relaxed_by_DFT": {"cell_angstrom": [[0.0, -5.63, 0.0], [9.913, 0.0, 0.0], [0.0, 0.0, 26.427]], "elements": ["Mo", "Mo", "N", "N", "N", "N", "Mo", "Mo", "Mo", "N", "N", "N", "Mo", "Mo", "N", "Mo", "Mo", "Mo", "N", "N", "N", "N", "Mo", "Mo", "N", "N", "N", "Mo", "Mo", "Mo", "Mo", "N", "Mo", "Mo", "N", "N", "N", "N", "Mo", "Mo", "N", "N", "Mo", "N", "Mo", "Mo", "Mo", "N", "Ru", "Ru", "Ru", "Ru", "Ru", "Ru", "Ru", "Ru", "Ru", "Ru", "Ru", "Ru", "Ru", "Ru", "Ru", "Ru", "Ru", "Ru", "Ru", "Ru", "Ru", "Ru", "Ru", "Ru", "Ru", "Ru", "Ru", "Ru", "Ru", "Ru", "Ru", "Ru"], "positions_angstrom": [[2.39, -2.917, 12.431], [7.384, -0.114, 12.449], [5.891, -1.46, 12.549], [4.028, -4.113, 12.566], [8.116, -4.346, 13.726], [3.103, -1.545, 13.776], [2.556, -0.031, 12.489], [7.427, -2.873, 12.472], [5.053, -2.803, 11.141], [3.28, -1.504, 11.101], [6.61, -4.32, 11.141], [0.93, -4.319, 12.543], [0.04, 0.014, 11.171], [9.875, -2.708, 11.18], [9.005, -1.302, 12.551], [4.834, -5.62, 11.173], [7.331, -2.797, 9.762], [2.592, -5.614, 9.744], [0.779, -1.349, 9.746], [9.141, -4.161, 9.773], [4.12, -4.181, 9.74], [5.786, -1.341, 9.737], [7.503, -5.621, 9.601], [2.41, -2.806, 9.601], [8.261, -1.539, 8.288], [1.652, -4.354, 8.288], [6.608, -4.176, 8.288], [0.136, -2.806, 8.288], [4.957, -0.02, 8.288], [4.957, -2.835, 8.288], [9.777, -5.621, 8.288], [3.305, -1.361, 8.288], [2.448, -2.816, 6.882], [7.464, -0.001, 6.88], [5.84, -1.372, 6.889], [4.072, -4.188, 6.888], [9.051, -4.133, 6.86], [0.861, -1.318, 6.861], [2.514, -5.617, 6.649], [7.398, -2.8, 6.65], [3.426, -1.473, 5.532], [1.543, -4.289, 5.5], [5.072, -2.859, 5.676], [6.487, -4.289, 5.532], [9.75, -0.094, 5.665], [0.164, -2.909, 5.664], [4.842, -0.044, 5.676], [8.369, -1.473, 5.5], [6.329, -4.394, 14.662], [6.331, -1.569, 14.574], [4.081, -3.179, 14.582], [1.348, -4.375, 14.581], [4.107, -0.092, 14.723], [1.323, -1.586, 14.648], [9.017, -2.901, 14.732], [9.016, -0.352, 14.596], [7.272, -2.966, 16.727], [7.285, -0.159, 16.711], [4.81, -1.613, 16.706], [2.322, -2.97, 16.698], [4.83, -4.352, 16.753], [2.307, -0.154, 16.71], [9.786, -1.537, 16.767], [9.756, -4.419, 16.716], [6.451, -4.382, 18.761], [6.451, -1.567, 18.761], [3.973, -2.974, 18.761], [1.495, -4.382, 18.761], [3.973, -0.159, 18.761], [1.495, -1.567, 18.761], [8.93, -2.974, 18.761], [8.93, -0.159, 18.761], [7.277, -2.974, 20.889], [7.277, -0.159, 20.889], [4.799, -1.567, 20.889], [2.321, -2.974, 20.889], [4.799, -4.382, 20.889], [2.321, -0.159, 20.889], [9.756, -1.567, 20.889], [9.756, -4.382, 20.889]]}, "run_times": ["search of a film's placings with PET-MAD (80 atoms): 79 s on 16 vCPUs (Intel Xeon).", "r²SCAN+rVV10 relaxation of a slab, 5 runs (32 to 80 atoms): 33 to 232 s each on 16 vCPUs (AMD EPYC)."]}